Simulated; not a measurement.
{"formula": "CaIr2B2", "space_group": "Fddd", "property": "Seebeck coefficient against doping and temperature", "of": {"carriers": "holes"}, "method": {"name": "Boltzmann equation at a constant relaxation time, on HSE06's bands with spin–orbit coupling, as our own script fitted them to its levels and r²SCAN's", "program": "The DFT code and BoltzTraP2 26.3.1", "known_error": "In our tests on five undoped semimetals at 300 K, it had the wrong sign in two, and missed the measured coefficients by 8 to 79 μV/K, while it gave another, Fe₂VAl, a false gap of about 1 eV. In later tests with the DFT code on ScAs and WSi₂, whose bands overlap by over 1 eV, it had the right signs, and missed their small coefficients by up to 7 μV/K. Our only test on a doped crystal whose bands overlap by over 0.1 eV in r²SCAN was Cu₃SbSe₄, which is really a semiconductor, and there it missed measured coefficients by up to 370 μV/K."}, "notes": ["Each mass is that of one parabolic band with as many holes and the same conductivity or Seebeck coefficient. Those are of the holes alone, and count the undoped crystal's own among them.", "The values without an axis are for grains of all orientations side by side.", "While one sign of carrier conducts, the coefficient depends on how the relaxation time changes with energy, and not on its length. The second set of values has scattering in proportion to the density of states, which in doped crystals missed measurements by more, nearly always falling short, and sometimes had the wrong sign. Among undoped semimetals it had the measured sign in CoSi, NbP, NbAs, TaAs and ScAs, but on r²SCAN's bands not in Fe₂VAl.", "Doping only moves the Fermi level in the static crystal's bands, which is crude at 10²¹ per cm³. Phonon drag and polarons are left out, and whether the crystal can be so doped or so heated isn't calculated."], "caution": "Some of these results are doubtful; see the notes after them.", "structure": {"origin_choice": 2, "cell": {"a": 5.949, "b": 9.244, "c": 10.654}, "sites": [["Ca", "8a", 0.125, 0.125, 0.125], ["Ir", "16g", 0.125, 0.125, 0.4947], ["B", "16f", 0.125, 0.4473, 0.125]], "relaxed_in": "r²SCAN", "starting_structure": "a measured one from the Crystallography Open Database"}, "values": {"net_doping_per_cm3": [1e+18, 1e+19, 1e+20, 1e+21], "seebeck_coefficient_microvolt_per_K": {"300 K": [6, 6, 6, 13], "600 K": [13, 13, 14, 26], "900 K": [21, 21, 23, 35]}, "seebeck_coefficient_with_scattering_by_density_of_states_microvolt_per_K": {"300 K": [3, 3, 4, 6], "600 K": [5, 5, 6, 10], "900 K": [7, 7, 8, 13]}, "seebeck_coefficient_by_axis_microvolt_per_K": {"a": {"300 K": [-13, -13, -13, -4], "600 K": [-23, -23, -22, -10], "900 K": [-31, -31, -30, -18]}, "b": {"300 K": [6, 6, 6, 12], "600 K": [14, 14, 15, 23], "900 K": [23, 23, 24, 32]}, "c": {"300 K": [27, 27, 27, 26], "600 K": [53, 53, 53, 52], "900 K": [74, 74, 75, 73]}}, "conductivity_over_relaxation_time_1e18_per_ohm_m_s": {"300 K": [110, 110, 110, 130], "600 K": [110, 110, 110, 130], "900 K": [110, 110, 110, 130]}, "conductivity_over_relaxation_time_by_axis_1e18_per_ohm_m_s": {"a": {"300 K": [80, 80, 78, 67], "600 K": [82, 82, 80, 70], "900 K": [85, 85, 83, 73]}, "b": {"300 K": [170, 170, 170, 200], "600 K": [170, 170, 180, 200], "900 K": [180, 180, 180, 210]}, "c": {"300 K": [69, 69, 72, 110], "600 K": [72, 72, 75, 110], "900 K": [77, 77, 80, 120]}}, "undoped_seebeck_coefficient_microvolt_per_K": {"300 K": 6, "600 K": 13, "900 K": 21}, "undoped_seebeck_coefficient_with_scattering_by_density_of_states_microvolt_per_K": {"300 K": 3, "600 K": 5, "900 K": 7}, "undoped_seebeck_coefficient_by_axis_microvolt_per_K": {"a": {"300 K": -14, "600 K": -23, "900 K": -31}, "b": {"300 K": 6, "600 K": 14, "900 K": 23}, "c": {"300 K": 27, "600 K": 53, "900 K": 74}}, "undoped_conductivity_over_relaxation_time_1e18_per_ohm_m_s": {"300 K": 110, "600 K": 110, "900 K": 110}, "undoped_conductivity_over_relaxation_time_by_axis_1e18_per_ohm_m_s": {"a": {"300 K": 80, "600 K": 82, "900 K": 85}, "b": {"300 K": 170, "600 K": 170, "900 K": 180}, "c": {"300 K": 69, "600 K": 72, "900 K": 76}}, "undoped_carriers_of_each_sign_per_cm3": {"300 K": 7.6e+20, "600 K": 7.9e+20, "900 K": 8.5e+20}, "fermi_level_below_the_valence_band_top_eV": {"300 K": [0.32, 0.33, 0.34, 0.46], "600 K": [0.32, 0.32, 0.34, 0.45], "900 K": [0.32, 0.32, 0.33, 0.45]}, "conductivity_mass_in_electron_masses": {"300 K": [0.39, 0.39, 0.39, 0.41], "600 K": [0.39, 0.39, 0.4, 0.41], "900 K": [0.4, 0.4, 0.4, 0.42]}, "seebeck_mass_in_electron_masses": {"300 K": [1.0, 1.0, 1.0, 1.1], "600 K": [1.0, 1.0, 1.0, 1.2], "900 K": [1.1, 1.1, 1.1, 1.2]}, "highest_power_factor_over_relaxation_time_1e10_W_per_m_K2_s": {"300 K": 2.2, "600 K": 8.5, "900 K": 16}, "doping_at_that_power_factor_per_cm3": {"300 K": 1e+21, "600 K": 1e+21, "900 K": 1e+21}, "seebeck_coefficient_at_that_power_factor_microvolt_per_K": {"300 K": 13, "600 K": 26, "900 K": 35}, "overlap_of_these_bands_eV": 0.76}, "ground_state": {"method": "r²SCAN", "program": "dft", "energy_above_hull_meV_per_atom": 0, "magnetic_order": "none"}, "notes_on_the_results": {"notes": ["The bands are r²SCAN's, corrected by a fit to HSE06's own levels at 60 k-points. Near the edges the fit misses a point that is left out of it by about 20 meV, on average.", "The bands have an overlap of 0.76 eV, against an overlap of 0.60 eV in r²SCAN with spin–orbit coupling. A narrow gap or an overlap can change much with the method, and these results with it. HSE06 was made self-consistent on a thin k-mesh, which can widen a narrow gap by about 0.05 eV.", "Within 0.3 eV of their top, the valence bands have maxima at a point near k = (0.01, 0.49, 0.11) (2 valleys). Here k is in the reciprocal axes of the conventional cell. Valleys with a barrier of under 15 meV between them count as one.", "BoltzTraP2 interpolated the bands from 830 k-points that symmetry leaves distinct, and misses further points in and around the overlap by about 5 meV.", "If the real crystal has a gap, even HSE06 may leave it too narrow or closed, since the structure was relaxed without one, which can move the bonds that set it.", "The undoped crystal's own electrons and holes change the coefficient by 10 μV/K or more up to 10²¹ per cm³ at 300 K, up to 10²¹ at 600 K and up to 10²¹ at 900 K, and the second set's often at heavier doping and lower temperature too. Those values hang on the overlap, and on giving electrons and holes the same relaxation time.", "The undoped values hang on the overlap, and the coefficient above all on the assumption that electrons and holes have the same relaxation time.", "The highest power factor is sought among the dopings of 10¹⁷ to 10²¹ per cm³ that give the coefficient the carriers' own sign, and leave the Fermi level within 0.5 eV of the overlap. At 300, 600 and 900 K it is still rising at one of those limits. At 300, 600 and 900 K its coefficient is under 100 μV/K in size, so the carriers' own conduction of heat would leave a poor thermoelectric."]}, "run_times": {"this_property": ["r²SCAN+SOC single point with band energies, 12 runs (10 atoms, 360 k-points): from 16 s (bands at 8 k-points) to 63 s (bands at 133 k-points) on 16 vCPUs (AMD EPYC), summing to 5.8 min.", "Gaussian-process model of a hybrid's correction to the bands, 4 runs: 1 to 2 s each on 4 vCPUs (AMD EPYC), summing to 7 s.", "HSE06+SOC single point with band energies, 3 runs (10 atoms, 3×3×3 k-mesh, light settings): from 4.1 min (bands at 16 k-points) to 5.7 min (bands at 20 k-points) on 16 vCPUs (AMD EPYC), summing to 15 min.", "BoltzTraP2, band interpolation and Boltzmann transport (10 atoms, 7 bands, 830 irreducible k-points): 28 s on 4 vCPUs (AMD EPYC).", "BoltzTraP2, band interpolation and search for valleys (10 atoms, 7 bands, 830 irreducible k-points): 25 s on 4 vCPUs (AMD EPYC).", "Together these used 5.5 vCPU-hours."]}}